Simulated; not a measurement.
{"formula": "Na3Ce2ScS6", "space_group": "C2/m", "property": "relaxed structure and formation energy", "method": {"name": "r²SCAN", "program": "dft", "known_error": "On compounds other than oxides and halides in our tests, it missed measured formation enthalpies by 0.06 eV per atom and volumes by 1.6% on average. Its competing phases and elements may have used any of our builds. Put on one zero, their energies agreed within 0.13 meV per atom in nine of ten, but about one magnetic run in fifty ended in another state."}, "notes": ["A learned potential took the relaxation's first steps, and DFT finished it. No distortion of lower symmetry was looked for, except any that an order of spins or orbitals brings, so the crystal may be unstable against one.", "The hull is built from a list of measured and predicted phases of these elements, in the same method. Most of those were relaxed by a learned potential and then loosely by DFT, which in a few left the potential's cell as it was.", "In our tests the cohesive energies of 22 transition metals missed by 0.4 eV per atom on average, and a compound carries its elements' errors in proportion.", "A label such as Na1 counts that element's sites, in the structure's order.", "The formation energy is relative to bcc Na, fcc Ce, hcp Sc (ferromagnetic in r²SCAN, unlike the real metal; the moments lower that metal by about 40 meV per Sc atom) and orthorhombic S₈.", "Our list of phases has no other structure of this formula, so none was compared.", "r²SCAN leaves the 4f electron of trivalent Ce at the Fermi level, which can make an insulator a metal. A partly filled 4f shell has several states in r²SCAN, and a calculation can end in one that is up to 0.1 eV per atom above the lowest.", "Beside the open 4f shell of trivalent Ce, Eu or Yb, the gap in r²SCAN usually opens at the 4f levels, and was 4 to 8 times too narrow in our tests on five oxides.", "r²SCAN can choose the wrong magnetic order, or give one to a crystal that really has none.", "The moment on Ce is the spin alone, without the orbital moment, which opposes the spin and is usually larger."], "caution": "Some of these results are doubtful; see the notes after them.", "structure": {"cell": {"a": 6.995, "b": 12.124, "c": 7.01, "beta": 109.51}, "sites": [["Na", "2a", 0, 0, 0], ["Na", "4g", 0, 0.3345, 0], ["Ce", "4h", 0, 0.1667, 0.5], ["Sc", "2d", 0, 0.5, 0.5], ["S", "4i", 0.2643, 0, 0.7256], ["S", "8j", 0.2324, 0.3441, 0.7294]], "relaxed_in": "r²SCAN", "before_relaxation": {"source": "a calculated one from the Alexandria database", "space_group": "C2/m", "cell": {"a": 6.957, "b": 12.055, "c": 7.052, "beta": 109.26}, "sites": [["Na", "2a", 0, 0, 0], ["Na", "4g", 0, 0.3341, 0], ["Ce", "4h", 0, 0.1668, 0.5], ["Sc", "2d", 0, 0.5, 0.5], ["S", "4i", 0.2605, 0, 0.7244], ["S", "8j", 0.2333, 0.3425, 0.7275]]}}, "values": {"formation_energy_eV_per_atom": -2.046, "energy_above_hull_meV_per_atom": 23, "cohesive_energy_eV_per_atom": 4.79, "band_gap_eV": 0.58, "gap_is_direct": false, "least_direct_gap_eV": 0.62, "density_g_per_cm3": 3.48, "volume_Å3_per_atom": 23.35, "magnetic_order": "ferromagnetic", "kind_of_order_is_decided_in_this_method": false, "net_moment_μB_per_formula_unit": 2.0, "dimensions_of_bonding": 3, "is_polar": false, "nearest_neighbours_Å": {"Sc–S": 2.64, "Ce–S": 2.84, "Na–S": 2.88}, "neighbours": {"Na1": "6 S (4 at 2.88 and 2 at 3.08 Å) [NaS₆ octahedron, angles 82 to 98°]", "Na2": "6 S (2 at 2.88, 2 at 2.89 and 2 at 3.07 Å) [NaS₆ octahedron, angles 82 to 95°]", "Ce": "6 S (2 at 2.84 and 4 at 2.85 Å) [CeS₆ octahedron, angles 82 to 95°]", "Sc": "6 S (2 at 2.64 and 4 at 2.66 Å) [ScS₆ octahedron]", "S1": "1 Sc at 2.64 Å, 2 Ce at 2.84 Å and 3 Na (2 at 2.89 and 1 at 3.08 Å)", "S2": "1 Sc at 2.66 Å, 2 Ce at 2.85 Å and 3 Na (2 at 2.88 and 1 at 3.07 Å)"}, "lowest_mixture_of_other_formulas": [{"formula": "NaCeS2", "space_group": "R-3m", "share_of_atoms": 0.667, "formation_energy_eV_per_atom": -2.094, "structure_is_from": "the Materials Project"}, {"formula": "NaScS2", "space_group": "R-3m", "share_of_atoms": 0.333, "formation_energy_eV_per_atom": -2.018, "structure_is_from": "the Materials Project"}], "energy_above_that_mixture_meV_per_atom": 23}, "notes_on_the_results": {"notes": ["Through its 6 S, each Na shares edges with 6 Na, 4 Ce and 2 Sc, and corners with 4 Ce and 2 Sc. Through its 6 S, Ce shares edges with 6 Na, 3 Ce and 3 Sc, and corners with 6 Na. Through its 6 S, Sc shares edges with 6 Na and 6 Ce, and corners with 6 Na.", "The magnetic order is undecided, since the lowest states are too close to rank with confidence.", "The magnetic order is in doubt, since the runs that ranked the orders may have filled the orbitals differently.", "The band gap is indirect, from Γ to the zone-boundary point k = (0, 1, 0). Both edges of the gap belong to the majority spin. The least direct gap within one spin lies at the zone-boundary point k = (0, 1, 0). Here k is in the reciprocal axes of the conventional cell."]}, "run_times": {"relaxation_and_ground_state": ["The learned potential PET-MAD, first guess at the structure, which DFT may not use (12 atoms): 11 s on 4 vCPUs (AMD EPYC).", "r²SCAN single point, 7 runs (spin-polarised): from 53 s to 5.7 min (both of those: 12 atoms, 36 k-points, light settings) on 4 vCPUs (Intel Xeon), summing to 16 min.", "r²SCAN single point, 9 runs (spin-polarised): from 20 s (24 atoms, 20 k-points, light settings) to 6.1 min (12 atoms, 192 k-points) on 16 vCPUs (Intel Xeon), summing to 21 min.", "r²SCAN relaxation, with its SCF unconverged (12 atoms, 80 k-points, spin-polarised): 84 s on 16 vCPUs (Intel Xeon).", "r²SCAN relaxation, 3 runs (spin-polarised): from 58 s (24 atoms, 40 k-points, 2 steps) to 7.9 min (12 atoms, 80 k-points, 7 steps) on 16 vCPUs (Intel Xeon), summing to 11 min.", "r²SCAN single point (12 atoms, 36 k-points, light settings): 9 s on 4 vCPUs (Intel Xeon).", "r²SCAN single point, 4 runs (24 atoms, spin-polarised, light settings): from 20 s (18 k-points) to 34 s (24 k-points) on 16 vCPUs (Intel Xeon), summing to 96 s.", "r²SCAN single point with band energies, 2 runs (12 atoms, 135 k-points, spin-polarised): 3.6 min (bands at 11 k-points) and 4.5 min (bands at 151 k-points) on 16 vCPUs.", "Together these used 13 vCPU-hours."]}}